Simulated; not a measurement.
{"formula": "CeSbOSe2", "space_group": "P2_1/m", "property": "band gap", "method": {"name": "HSE06, without phonons or spin–orbit coupling", "program": "dft", "known_error": "In our tests HSE06 left no gap in two magnets that are measured to have one of about 1 eV or more."}, "notes": ["The calculation keeps the crystal's symmetry, so it could miss a gap that needs orbitals or charges to order, or atoms to pair.", "The remaining notes are on the crystal's structure and ground state.", "r²SCAN leaves the 4f electron of trivalent Ce at the Fermi level, which can make an insulator a metal. A partly filled 4f shell has several states in r²SCAN, and a calculation can end in one that is up to 0.1 eV per atom above the lowest.", "r²SCAN can give a metal moments that are too large, or that the real one lacks, and can choose the wrong order."], "caution": "The crystal's structure or ground state is in some doubt; see the notes after the results.", "structure": {"cell": {"a": 4.083, "b": 4.086, "c": 14.323, "beta": 90.6}, "sites": [["Ce", "2e", 0.2488, 0.25, 0.4157], ["Sb", "2e", 0.2782, 0.25, 0.8667], ["O", "2e", 0.7501, 0.25, 0.4993], ["Se", "2e", 0.2551, 0.25, 0.6867], ["Se", "2e", 0.2938, 0.25, 0.1144]], "relaxed_in": "r²SCAN", "starting_structure": "a calculated one, made by putting other elements into a structure from the Materials Project or the Crystallography Open Database and relaxing it with the learned potential PET-OMat"}, "values": {"band_gap_eV": 0.0, "sizes_of_the_largest_moments_within_atomic_spheres_μB": {"Ce": 0.93}}, "measured": ["Measured on CeSbSe2O (P4/nmm): band gap 0.6 eV (powder, diffuse reflectance)."], "ground_state": {"method": "r²SCAN", "program": "dft", "energy_above_hull_meV_per_atom": 0, "band_gap_eV": 0.0, "band_gap_with_spin_orbit_eV": 0.0, "magnetic_order": "ferromagnetic", "kind_of_order_is_decided_in_this_method": false}, "notes_on_the_results": {"notes": ["It isn't counted as a half-metal in HSE06: the minority spin has a gap of 0.17 eV, but the Fermi level lies at or beyond its upper edge.", "The remaining notes are on the crystal's structure and ground state.", "The crystal's relaxation began in space group P4/nmm with 10 atoms in the primitive cell, and didn't keep that symmetry.", "The magnetic order is undecided, since the lowest states are too close to rank with confidence."]}, "run_times": {"this_property": ["HSE06 single point with band energies (10 atoms, 98 k-points, bands at 9 k-points, spin-polarised): 37 min on 16 vCPUs (Intel Xeon).", "HSE06 single point with band energies (10 atoms, 98 k-points, bands at 9 k-points, spin-polarised): 5.7 min on 32 vCPUs (Intel Xeon).", "PBEsol+U single point, 2 runs (10 atoms, 12 k-points, spin-polarised): 27 s to 2.8 min each on 4 vCPUs (Intel Xeon).", "PBEsol+U search for the lowest filling of the orbitals (10 atoms, 12 k-points, spin-polarised, light settings): 64 s on 4 vCPUs (Intel Xeon).", "Together these used 13 vCPU-hours."]}}